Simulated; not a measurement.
{"formula": "Cs3Ca2PuCl9", "space_group": "P-3m1", "property": "orbital make-up of the electronic states", "method": {"name": "r²SCAN+U (U = 1 eV on Pu), with Löwdin's projections of the states", "program": "dft", "known_error": "We haven't tested it with a U on an f shell, and without a U another choice of orbitals often changes a share by 10 to 60% of itself, and typically moves a centre by 0.1 eV, or by 0.3 for an early metal's d and 0.7 for a metal's p."}, "notes": ["The DFT code projects the states on free atoms' orbitals, made orthogonal by Löwdin's method, and our own script averages over energy, so counts and shares are approximate.", "A shell's centre is the mean energy of the middle 80% of its filled states, over all its element's atoms, and its marks are the means around their 10% and 90% points. Its count includes its share of the bonds, so a formally empty shell has one too.", "Energies are from the valence-band top, and states are counted down to −12 eV, or −17 for Cs 5p, Pu 6d and Cl 3p. A shell may have gaps between its marks, so its centre is a mean and needn't be a level. Weight in a distant band can pull a mark far out, and the centre too.", "The U lowers the filled states of the shell that it acts on and raises the empty ones, so these figures depend on its size.", "In reality the 5f states of Pu are much changed by spin–orbit coupling and by correlation, which are left out, so their figures are only a rough guide.", "The shares of the highest filled and the lowest empty state are means over any states that are degenerate with them. Those within 0.3 eV can differ, since a flatter band nearby can outweigh that state.", "The rest of the states lies in shells that aren't named, such as most elements' outer s, or in no orbital, as between the atoms. At the lowest empty state it is so large that the named shells are a poor description. Most metals' empty p shells aren't projected on, so their neighbours' counts and shares take in part of that weight.", "The empty d shell of Ca is projected on for the shares, and not for the counts.", "The empty d shell of Cs isn't projected on, so the other atoms' shares take in part of that weight.", "The d shells of Ca and Pu are wide enough to take in part of the neighbours' states, so their weight in the filled states can be too high.", "These states are calculated without spin–orbit coupling, which would split Cs 5p.", "The remaining notes are on the crystal's structure and ground state.", "In our tests, r²SCAN+U put plutonium's dihalides, Pu₂Cl₅ and Pu₂Br₅ 40 to 110 meV per atom below mixtures of the metal and the trihalide. That is doubtful, since a study of the phase diagram of Pu and PuCl₃ found no lower chloride (Los Alamos report LADC-5728).", "With spin–orbit coupling a gap in r²SCAN+U is usually too narrow, so it needn't be nearer the real one than the gap without.", "r²SCAN+U can choose the wrong magnetic order, or give one to a crystal that really has none."], "caution": "The crystal's structure or ground state is in some doubt; see the notes after the results.", "structure": {"cell": {"a": 7.769, "c": 9.509}, "sites": [["Cs", "1a", 0, 0, 0], ["Cs", "2d", "1/3", "2/3", 0.332], ["Ca", "2d", "1/3", "2/3", 0.8397], ["Pu", "1b", 0, 0, 0.5], ["Cl", "3e", 0.5, 0, 0], ["Cl", "6i", 0.1712, 0.8288, 0.6726]], "relaxed_in": "r²SCAN+U (U = 1 eV on Pu)", "starting_structure": "a calculated one from the Alexandria database"}, "values": {"filled_shells": {"Cs 5p": {"electrons_per_atom": 6.0, "centre_eV": -10.91, "lower_mark_eV": -11.0, "upper_mark_eV": -10.9}, "Pu 6d": {"electrons_per_atom": 1.0, "centre_eV": -6.18, "lower_mark_eV": -7.4, "upper_mark_eV": -5.5}, "Pu 5f": {"electrons_per_atom": 6.0, "centre_eV": -0.35, "lower_mark_eV": -1.0, "upper_mark_eV": 0.0}, "Cl 3p": {"electrons_per_atom": 5.7, "centre_eV": -5.8, "lower_mark_eV": -6.6, "upper_mark_eV": -5.2}}, "shares_within_0.3_eV_of_the_valence_band_top_percent": {"Pu 5f": 97, "Cl 3p": 1, "the rest": 1}, "shares_within_0.3_eV_of_the_conduction_band_bottom_percent": {"Pu 6d": 39, "Ca 3d": 35, "Cl 3p": 2, "Pu 5f": 1, "the rest": 23}, "shares_of_the_highest_filled_state_percent": {"Pu 5f": 96, "Cl 3p": 2, "the rest": 1}, "shares_of_the_lowest_empty_state_percent": {"the rest": 99}, "other_spins_edge_below_the_valence_band_top_eV": 4.93, "other_spins_edge_above_the_conduction_band_bottom_eV": 0.09, "top_and_bottom_have_opposite_spins": false}, "ground_state": {"method": "r²SCAN+U", "program": "dft", "energy_above_hull_meV_per_atom": 4, "magnetic_order": "ferromagnetic", "kind_of_order_is_decided_in_this_method": false}, "notes_on_the_results": {"notes": ["The highest energy at which Cs 5p holds most of the states is −10.82 eV, and the next band begins 3.35 eV above that.", "The remaining notes are on the crystal's structure and ground state.", "The lowest calculated mixture of competing phases rests on the fitted energy of Pu, with which that metal's compounds can be off by 1 eV for each of its atoms. Alloys and other metal-rich compounds of Pu are left out in r²SCAN+U, and one of them might lower the mixture.", "The ground state's moments on plutonium are the spins alone, without the orbital moments that spin–orbit coupling brings. The real moments on plutonium, and their order, may be quite different, or they may vanish.", "The magnetic order is undecided, since the lowest states are too close to rank with confidence. The spins lie 7.8 Å or more apart and hardly couple, so they would be paramagnetic at all but the lowest temperatures.", "The electrons with a U may settle in several states, and this is the lowest that a search found in this cell."]}, "run_times": {"this_property": ["r²SCAN+U single point with density of states, 2 runs (15 atoms, 48 k-points, 486-point k-mesh for the density of states, spin-polarised): 26 to 28 s each on 16 vCPUs (AMD EPYC).", "Of these, the runs added for the analysis of the shells (methods run: r²SCAN+U) used 6.9 vCPU-minutes.", "Of these, the runs added for the analysis of the band edges (methods run: r²SCAN+U) used 7.5 vCPU-minutes.", "A calculation may also rest on runs that weren't added for it."]}}